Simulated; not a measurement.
{"formula": "Mg6Ga8Al", "space_group": "R-3", "property": "electric field gradients and quadrupole couplings", "method": {"name": "r²SCAN", "program": "dft", "known_error": "In our tests on 74 crystals, 83 quadrupole couplings of various elements lay typically 10% from the measured ones, and within 25% four times in five, though small ones can be far off."}, "notes": ["The gradients are for atoms at rest. Vzz is the tensor's principal value of largest size. A coupling is the size of eQVzz/h, for the isotope's tabulated quadrupole moment Q (Stone, IAEA, INDC(NDS)-0833, 2021). A site's number counts its element's sites in the structure's order."], "caution": "Some of these results are doubtful; see the notes after them.", "structure": {"cell": {"a": 7.71, "c": 17.183}, "sites": [["Mg", "18f", 0.0141, 0.2669, 0.7227], ["Ga", "6c", 0, 0, 0.3878], ["Ga", "18f", 0.0015, 0.6088, 0.7853], ["Al", "3a", 0, 0, 0]], "relaxed_in": "r²SCAN", "starting_structure": "a calculated one from the Alexandria database"}, "values": {"sites": {"Mg": {"Vzz_1e21_V_per_m2": 0.7, "asymmetry": 0.46, "isotope": "25Mg", "quadrupole_coupling_size_MHz": 3.37, "highest_NQR_line_MHz": 0.973}, "Ga1": {"Vzz_1e21_V_per_m2": 2.64, "asymmetry": 0.0, "isotope": "69Ga", "quadrupole_coupling_size_MHz": 10.9, "highest_NQR_line_MHz": 5.47}, "Ga2": {"Vzz_1e21_V_per_m2": 2.81, "asymmetry": 0.58, "isotope": "69Ga", "quadrupole_coupling_size_MHz": 11.6, "highest_NQR_line_MHz": 6.14}, "Al": {"Vzz_1e21_V_per_m2": 1.42, "asymmetry": 0.0, "Vzz_axis": "along c", "isotope": "27Al", "quadrupole_coupling_size_MHz": 5.03, "highest_NQR_line_MHz": 1.51}}}, "ground_state": {"method": "r²SCAN", "program": "dft", "energy_above_hull_meV_per_atom": 137, "magnetic_order": "none"}, "notes_on_the_results": {"notes": ["By Löwdin's projections, Al's p orbital along the axis of Vzz holds 0.69 electrons, and the two across it 0.89 each on average. These counts move charge from anions to cations, so they compare only between sites with like neighbours, and to about 0.03 electron. In our tests such counts followed large changes of a gradient, but not always those of about 10%.", "At Mg, Ga1 and Ga2, a coarser mesh of k-points may change the gradient by up to a quarter, or by 0.04 × 10²¹ V/m² where it is small."]}, "run_times": {"this_property": ["r²SCAN single point with electric field gradients, 2 runs (15 atoms): 19 s (324 k-points) and 24 s (676 k-points) on 16 vCPUs (Intel Xeon).", "r²SCAN single point (15 atoms, 324 k-points): 16 s on 16 vCPUs (Intel Xeon).", "Together these used 16 vCPU-minutes."]}}